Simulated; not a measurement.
{"formula": "K(H2SeO3)(HSeO3)", "space_group": "P2_1/c", "property": "band gap", "method": {"name": "HSE06, without phonons or spin–orbit coupling, but for the values that name the coupling", "program": "dft", "known_error": "In our tests on crystals other than halides to which it gave 4 to 6 eV, HSE06 missed 14 measured band gaps by 0.4 eV on average, nearly always too narrow, and 28 edges of absorption by as much, either way."}, "notes": ["HSE06's band edges were sought on its k-mesh, at points where the ground state's bands lie at or near their edges, and where its own levels pointed to a narrower gap. So a place that symmetry doesn't fix is usually taken from those bands, and is only rough.", "Coordinates of k are in the reciprocal axes of the conventional cell."], "values": {"band_gap_eV": 5.95, "gap_type": "indirect", "valence_top_at": "Γ", "conduction_bottom_at": "near k = (0.04, 0, −0.45)", "least_direct_gap_eV": 6.0, "least_direct_gap_at": "near k = (0.03, 0, −0.44)", "band_gap_with_spin_orbit_eV": 5.94}, "measured": ["Measured on KH3(SeO3)2 (Pbcn): optical gap 4.88 eV (single crystal, 293 K, optical absorption edge).", "Measured on KH3(SeO3)2 (Pbcn): optical gap 4.9 eV (single crystal, 298 K, approximate value, optical absorption edge)."], "structure": {"cell": {"a": 6.2, "b": 16.084, "c": 6.076, "beta": 91.46}, "sites": [["K", "4e", 0.2518, -0.0003, 0.3168], ["H", "4e", 0.0282, 0.6718, 0.0572], ["H", "4e", 0.2367, 0.5126, 0.3777], ["H", "4e", 0.4655, 0.1785, 0.5672], ["Se", "4e", 0.2142, 0.151, 0.8254], ["Se", "4e", 0.3001, 0.6525, 0.3163], ["O", "4e", 0.0713, 0.1116, 0.6111], ["O", "4e", 0.0929, 0.7076, 0.1833], ["O", "4e", 0.1405, 0.5644, 0.384], ["O", "4e", 0.3708, 0.0691, 0.8993], ["O", "4e", 0.4058, 0.2139, 0.6872], ["O", "4e", 0.4356, 0.6129, 0.1102]], "relaxed_in": "r²SCAN+rVV10", "starting_structure": "a calculated one from the Materials Project"}, "ground_state": {"method": "r²SCAN+rVV10", "program": "dft", "energy_above_hull_meV_per_atom": 0, "band_gap_eV": 4.87, "magnetic_order": "none"}, "notes_on_the_results": {"notes": ["The gap with spin–orbit coupling is HSE06's, less the 0.01 eV that the coupling takes from the gap in r²SCAN on this structure."]}, "run_times": {"this_property": ["HSE06 single point with band energies (48 atoms, 12 k-points, bands at 8 k-points): 40 s on 32 vCPUs (Intel Xeon).", "r²SCAN single point (48 atoms, 16 k-points): 19 s on 4 vCPUs (AMD EPYC).", "r²SCAN single point (48 atoms, 72 k-points): 21 s on 16 vCPUs (AMD EPYC).", "r²SCAN single point with band energies, 3 runs (48 atoms, 16 k-points): from 18 s (bands at 21 k-points) to 29 s (bands at 64 k-points) on 16 vCPUs (AMD EPYC), summing to 70 s.", "r²SCAN+SOC single point with band energies (48 atoms, 16 k-points, with a search for the band edges over many further k-points): 35 s on 16 vCPUs (AMD EPYC).", "Together these used 56 vCPU-minutes.", "Of these, the runs added for a study of the band edges with spin–orbit coupling (methods run: r²SCAN, r²SCAN+SOC) used 35 vCPU-minutes.", "A calculation may also rest on runs that weren't added for it."]}}